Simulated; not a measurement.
{"formula": "CaPb4Te5", "space_group": "I4/mmm", "property": "Bader charges", "method": {"name": "r²SCAN+rVV10, with Bader's analysis of the density", "program": "our DFT code", "known_error": "In our tests on over 100 crystals, our DFT code's and VASP's mean charges of an element differed by 0.01 e in the median, and by about 0.3 e at most, in perchlorates, where our DFT code's match a calculation with all the electrons."}, "notes": ["Sites are numbered by element in the order of the structure's list, and are given only where an element's atoms differ by 0.05 e or more.", "A Bader charge is not an oxidation state: in a salt it's usually smaller, and in an alloy it also counts how the atoms share the space.", "Our own script averages the atoms' charges, and gives any maximum of the density on a bond between two like atoms of a non-metal or metalloid to those atoms.", "The values leave out spin–orbit coupling.", "The remaining notes are on the crystal's structure and ground state.", "The ground state's two gaps alone don't show whether spin–orbit coupling has inverted the bands.", "Without spin–orbit coupling, the gap in r²SCAN+rVV10 of a compound of Pb, Bi or Po can be far wider than the real one, as it is in PbTe and Bi₂Te₃.", "With spin–orbit coupling a gap in r²SCAN+rVV10 is usually too narrow, unless the bands are inverted, so it needn't be nearer the real one than the gap without."], "structure": {"cell": {"a": 4.573, "c": 32.375}, "sites": [["Ca", "2a", 0, 0, 0], ["Pb", "4e", 0, 0, 0.1998], ["Pb", "4e", 0, 0, 0.4002], ["Te", "2b", 0, 0, 0.5], ["Te", "4e", 0, 0, 0.0985], ["Te", "4e", 0, 0, 0.2999]], "relaxed_in": "r²SCAN+rVV10", "starting_structure": "a calculated one from the Alexandria database"}, "values": {"mean_charges_e": {"Ca": 1.48, "Pb": 0.77, "Te": -0.91}, "charges_of_unlike_sites_e": {"Te1": -1.24, "Te2": -0.89, "Te3": -0.77}, "mean_basin_volumes_Å3": {"Ca": 15.3, "Pb": 27.5, "Te": 42.7}}, "ground_state": {"method": "r²SCAN+rVV10", "program": "our DFT code", "energy_above_hull_meV_per_atom": 6, "magnetic_order": "none"}, "run_times": {"this_property": ["Our DFT code, r²SCAN+rVV10 single point with Bader charges (10 atoms, 128 k-points): 40 s on 4 vCPUs (Intel Xeon)."]}}